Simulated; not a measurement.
{"series": "Loss of L from YCl3L as a neutral molecule, in the gas", "what_changes": "the ligand L", "about": "These values are gathered from the members' own records, and the series may have further members that aren't given here. A pair of members is compared in the methods that have both. The methods disagree on it if two put it in opposite orders, each by more than any stated margin, and it's otherwise too close to tell if one is within that margin. Signs are counted likewise. A percentage is null where the mean size is within the margin. Agreement between methods doesn't show that they're right.", "quantities": [{"quantity": "the reaction's enthalpy at 298 K, in kJ/mol", "methods_and_checks": ["Single points, in Gaussian bases, on PBE0-D3(BJ) structures, with shared vibrational and spin–orbit terms. CCSD(T) is in a triple-zeta basis, with MP2's correction to quadruple zeta. A member may never have been made. The check that follows covers only the members that are marked as within it. On 25 measured binding enthalpies of neutral ligands (mostly CO on transition metals, and amines and ethers on group 13), ωB97M-V is off by a mean of 13 kJ/mol (12%), and misses the marks that were set beforehand."], "members": [{"member": "YCl3(C2H4) (L = C2H4, ethylene)", "ωB97M-V": 76.3, "PBE0-D3(BJ)": 75.5, "r²SCAN-D4": 76.3, "ωB97M(2)": 77.2, "CCSD(T)": 77.6}, {"member": "YCl3(CO) (L = CO, carbonyl)", "ωB97M-V": 55.9, "PBE0-D3(BJ)": 59.2, "r²SCAN-D4": 61.0, "ωB97M(2)": 59.9, "CCSD(T)": 58.6}, {"member": "YCl3(PH3) (L = PH3, phosphine)", "ωB97M-V": 78.9, "PBE0-D3(BJ)": 84.6, "r²SCAN-D4": 81.7, "ωB97M(2)": 83.0, "CCSD(T)": 83.1}, {"member": "YCl3(PMe3) (L = PMe3, trimethylphosphine)", "ωB97M-V": 136.9, "PBE0-D3(BJ)": 146.5, "r²SCAN-D4": 141.2, "ωB97M(2)": 140.2, "CCSD(T)": 140.2}, {"member": "YCl3(AsH3) (L = AsH3, arsine)", "ωB97M-V": 68.4, "PBE0-D3(BJ)": 72.1, "r²SCAN-D4": 68.2, "ωB97M(2)": 73.2, "CCSD(T)": 72.5}, {"member": "YCl3(NH3) (L = NH3, ammine)", "ωB97M-V": 142.7, "PBE0-D3(BJ)": 142.1, "r²SCAN-D4": 141.9, "ωB97M(2)": 144.5, "CCSD(T)": 145.1}, {"member": "YCl3(NH2Me) (L = NH2Me, methylamine)", "ωB97M-V": 154.8, "PBE0-D3(BJ)": 153.9, "r²SCAN-D4": 153.6, "ωB97M(2)": 157.4, "CCSD(T)": 159.1}, {"member": "YCl3(NHMe2) (L = NHMe2, dimethylamine)", "ωB97M-V": 162.2, "PBE0-D3(BJ)": 160.2, "r²SCAN-D4": 159.3, "ωB97M(2)": 165.4, "CCSD(T)": 168.2}, {"member": "YCl3(NMe3) (L = NMe3, trimethylamine)", "ωB97M-V": 166.7, "PBE0-D3(BJ)": 163.5, "r²SCAN-D4": 161.9, "ωB97M(2)": 170.3, "CCSD(T)": 173.7}, {"member": "YCl3(py) (L = py, pyridine)", "ωB97M-V": 157.1, "PBE0-D3(BJ)": 156.1, "r²SCAN-D4": 155.0, "ωB97M(2)": 161.1, "CCSD(T)": 162.4}, {"member": "YCl3(NCMe) (L = NCMe, acetonitrile)", "ωB97M-V": 127.2, "PBE0-D3(BJ)": 126.5, "r²SCAN-D4": 127.9, "ωB97M(2)": 129.4, "CCSD(T)": 129.5}, {"member": "YCl3(OH2) (L = OH2, aqua)", "ωB97M-V": 115.6, "PBE0-D3(BJ)": 112.1, "r²SCAN-D4": 114.7, "ωB97M(2)": 116.0, "CCSD(T)": 116.2}, {"member": "YCl3(OMe2) (L = OMe2, dimethyl ether)", "ωB97M-V": 137.3, "PBE0-D3(BJ)": 131.6, "r²SCAN-D4": 132.6, "ωB97M(2)": 140.0, "CCSD(T)": 142.5}, {"member": "YCl3(thf) (L = thf, tetrahydrofuran)", "ωB97M-V": 151.7, "PBE0-D3(BJ)": 146.4, "r²SCAN-D4": 147.5, "ωB97M(2)": 154.5, "CCSD(T)": 156.7}, {"member": "YCl3(SMe2) (L = SMe2, dimethyl sulfide)", "ωB97M-V": 120.7, "PBE0-D3(BJ)": 124.3, "r²SCAN-D4": 122.2, "ωB97M(2)": 123.5, "CCSD(T)": 123.9}], "agreement": {"margin": 4.0, "all methods": {"on_each_member's_sign": {"agree": 15, "disagree": 0}, "on_each_pair's_order": {"agree": 95, "disagree": 1, "too_close_to_tell": 9}}, "PBE0-D3(BJ) against ωB97M-V": {"on_each_member's_sign": {"agree": 15, "disagree": 0}, "on_each_pair's_order": {"agree": 96, "disagree": 1, "too_close_to_tell": 8}, "mean_difference": 0.147, "mean_absolute_difference_as_percent_of_the_mean_size": 2.7, "mean_absolute_difference_in_changes_between_members_as_percent_of_their_mean_size": 11.5}, "r²SCAN-D4 against ωB97M-V": {"on_each_member's_sign": {"agree": 15, "disagree": 0}, "on_each_pair's_order": {"agree": 99, "disagree": 0, "too_close_to_tell": 6}, "mean_difference": -0.493, "mean_absolute_difference_as_percent_of_the_mean_size": 2.0, "mean_absolute_difference_in_changes_between_members_as_percent_of_their_mean_size": 8.5}, "ωB97M(2) against ωB97M-V": {"on_each_member's_sign": {"agree": 15, "disagree": 0}, "on_each_pair's_order": {"agree": 100, "disagree": 0, "too_close_to_tell": 5}, "mean_difference": 2.88, "mean_absolute_difference_as_percent_of_the_mean_size": 2.3, "mean_absolute_difference_in_changes_between_members_as_percent_of_their_mean_size": 3.3}, "CCSD(T) against ωB97M-V": {"on_each_member's_sign": {"agree": 15, "disagree": 0}, "on_each_pair's_order": {"agree": 100, "disagree": 0, "too_close_to_tell": 5}, "mean_difference": 3.79, "mean_absolute_difference_as_percent_of_the_mean_size": 3.1, "mean_absolute_difference_in_changes_between_members_as_percent_of_their_mean_size": 4.9}}}, {"quantity": "the length of the bond that breaks, in Å", "methods_and_checks": ["Relaxed in PBE0-D3(BJ), in the DFT code. On 33 measured gas-phase bond lengths, PBE0-D3(BJ) is off by a mean of 0.009 Å (0.5%), and passes the marks that were set beforehand."], "members": [{"member": "YCl3(CO) (L = CO, carbonyl)", "PBE0-D3(BJ)": 2.606}, {"member": "YCl3(PH3) (L = PH3, phosphine)", "PBE0-D3(BJ)": 2.903}, {"member": "YCl3(PMe3) (L = PMe3, trimethylphosphine)", "PBE0-D3(BJ)": 2.827}, {"member": "YCl3(AsH3) (L = AsH3, arsine)", "PBE0-D3(BJ)": 2.989}, {"member": "YCl3(NH3) (L = NH3, ammine)", "PBE0-D3(BJ)": 2.421}, {"member": "YCl3(NH2Me) (L = NH2Me, methylamine)", "PBE0-D3(BJ)": 2.404}, {"member": "YCl3(NHMe2) (L = NHMe2, dimethylamine)", "PBE0-D3(BJ)": 2.402}, {"member": "YCl3(NMe3) (L = NMe3, trimethylamine)", "PBE0-D3(BJ)": 2.402}, {"member": "YCl3(py) (L = py, pyridine)", "PBE0-D3(BJ)": 2.395}, {"member": "YCl3(NCMe) (L = NCMe, acetonitrile)", "PBE0-D3(BJ)": 2.401}, {"member": "YCl3(OH2) (L = OH2, aqua)", "PBE0-D3(BJ)": 2.341}, {"member": "YCl3(OMe2) (L = OMe2, dimethyl ether)", "PBE0-D3(BJ)": 2.291}, {"member": "YCl3(thf) (L = thf, tetrahydrofuran)", "PBE0-D3(BJ)": 2.267}, {"member": "YCl3(SMe2) (L = SMe2, dimethyl sulfide)", "PBE0-D3(BJ)": 2.784}]}]}